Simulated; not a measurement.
{"formula": "AsP5", "space_group": "Cm", "property": "piezoelectric response", "method": {"name": "r²SCAN+rVV10, from the Berry phases and stresses of strained cells, the Born charges and the vibrations at Γ, at 0 K, with the response to a field in r²SCAN", "program": "dft", "known_error": "In our tests of r²SCAN on three crystals like wurtzite, d₃₃ was 2 to 20% from the measured one, and a soft crystal's coefficients, or those whose electrons' and atoms' parts largely cancel, can be much further off."}, "notes": ["The coefficients are the independent ones of one domain, in Voigt's notation, with x along a and y in the plane of a and b. e is for a held strain, and d for a free crystal. Both change sign in the inverted crystal."], "caution": "The crystal's structure or ground state is in some doubt; see the notes after the results.", "structure": {"cell": {"a": 10.765, "b": 3.351, "c": 8.118, "beta": 121.87}, "sites": [["As", "2a", 0, 0, 0], ["P", "2a", 0.0369, 0, 0.4886], ["P", "2a", 0.2589, 0, 0.1387], ["P", "2a", 0.4263, 0, 0.7675], ["P", "2a", 0.6025, 0, 0.701], ["P", "2a", 0.7919, 0, 0.3449]], "relaxed_in": "r²SCAN+rVV10", "starting_structure": "a calculated one from the Alexandria database"}, "values": {"largest_longitudinal_e_C_per_m2": 0.11, "largest_longitudinal_d_pC_per_N": 3.2, "largest_shear_d_pC_per_N": 3.3, "size_of_hydrostatic_d_pC_per_N": 2.8, "largest_longitudinal_g_mV_m_per_N": 38.7, "largest_thickness_coupling_k2_percent": 0.4, "largest_shear_thickness_coupling_k2_percent": 0.4, "largest_clamped_film_e31f_C_per_m2": 0.15, "largest_harvesting_figure_GPa": 0.26, "e_C_per_m2": {"e11": 0.11, "e12": -0.09, "e13": 0.01, "e15": -0.01, "e24": 0.03, "e26": 0.04, "e31": -0.04, "e32": 0.11, "e33": 0.08, "e35": 0.0}, "d_pC_per_N": {"d11": 2.8, "d12": -0.7, "d13": 0.6, "d15": -1.8, "d24": 0.3, "d26": 2.5, "d31": -1.0, "d32": 0.4, "d33": 1.4, "d35": -0.2}, "elastic_constants_GPa": {"C11": 42.1, "C12": 8.2, "C13": 3.1, "C22": 182, "C23": 34.1, "C33": 54.9, "C44": 53.3, "C55": 12.7, "C66": 14.0, "C15": 3.4, "C25": 2.3, "C35": 5.7, "C46": 4.7}}, "ground_state": {"method": "r²SCAN+rVV10", "program": "dft", "energy_above_hull_meV_per_atom": 30, "magnetic_order": "none"}, "notes_on_the_results": {"notes": ["The longitudinal e is largest in size along (x, y, z) = (−0.99, 0.00, 0.16), at −0.11 C/m². Of that, −0.08 comes from the electrons with the atoms held, and −0.03 from the atoms' shifts.", "A plate's most nearly longitudinal thickness vibration has a coupling k² of up to 0.4%, with the plate's normal along (x, y, z) = (−0.95, 0.00, 0.32). Along it, the static permittivity with the cell held is 9.3, and the stiffness against stretching is 35 GPa. A shear thickness vibration's k² is up to 0.4%, with the normal along (x, y, z) = (−0.84, 0.32, 0.45). Its motion is along (x, y, z) = (0.92, 0.33, 0.22), with an e of 0.10 C/m² in size and a stiffness at zero field of 28.7 GPa. The static permittivity along that normal is 9.8.", "In a film that its substrate holds in the plane, the transverse coefficient e₃₁,f, which is the charge on its faces for a stretch in the plane, is up to 0.15 C/m² in size, with the film's normal along (x, y, z) = (−0.93, 0.00, 0.36). With that normal, e₃₁,f is +0.15 C/m² for a stretch along (x, y, z) = (0.00, 1.00, 0.00), against +0.03 for one across that. Of the +0.15, +0.12 comes from the electrons with the atoms held, and +0.03 from the atoms' shifts. The harvesting figure e₃₁,f²/ε is up to 0.26 GPa, with the normal along (x, y, z) = (−0.94, 0.00, 0.35), where the film's relative permittivity is 9.3.", "In size, the largest longitudinal d is 3.2 pC/N, along (x, y, z) = (−0.96, 0.00, 0.26). The largest voltage coefficient g of a plate with electrodes on its faces, which is d over the free crystal's permittivity, both along its normal, is 38.7 mV m/N, along (x, y, z) = (−0.97, 0.00, 0.26). The largest shear coefficient of any cut is 3.3 pC/N in size, with the field along (x, y, z) = (−0.63, 0.00, 0.78), and the shear in a plane that contains the field. The hydrostatic coefficient, which is the polarisation that an equal pressure on all sides gives, is 2.8 pC/N in size.", "The remaining notes are on the crystal's structure and ground state.", "In r²SCAN+rVV10, a gap as narrow as this crystal's is often half the real one, or less."]}, "run_times": {"this_property": ["r²SCAN+rVV10 finite-difference Γ-point phonons with their ground state (6 atoms, 300 k-points): 1.7 min on 16 vCPUs (Intel Xeon).", "r²SCAN DFPT permittivity and Born charges with their ground state (6 atoms, 300 k-points, further k-points of its own for the field's response): 51 s on 16 vCPUs (AMD EPYC).", "r²SCAN+rVV10 single point with Berry-phase polarisation, 9 runs (6 atoms, 14×14×14 k-mesh): 17 to 91 s each on 16 vCPUs, summing to 6.7 min.", "Together these used 2.5 vCPU-hours."]}}